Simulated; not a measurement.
{"material": "ZrO2 with Gd on 6.25% of the cation sites and compensating vacancies on 1.56% of the O sites, as a (001) film at -2% biaxial strain", "series": ["Fluorite oxides with 2 Gd on cation sites and 1 anion vacancy, in a cell of 32 formula units, as a (001) film at -2% strain: the host changes", "ZrO2 with 2 X on cation sites and 1 anion vacancy, in a cell of 32 formula units, as a (001) film at -2% strain: the element X changes", "ZrO2 with 2 Gd on cation sites and 1 anion vacancy, in a cell of 32 formula units, as a (001) film: the strain changes", "ZrO2 with 2n Gd on cation sites and n anion vacancies, in a cell of 32 formula units, as a (001) film at -2% strain: the number n changes"], "method": "Plane-wave PAW DFT in our DFT code, with static nuclei, in a neutral periodic cell of 32 formula units, Zr30Gd2O63. Structures were searched with the learned potential PET-MAD, which also proposed the steps, and relaxed on r²SCAN+rVV10's forces at the k-point (¼, ¼, ¼). Values in r²SCAN, PBEsol and LDA are each relaxed again in that functional, on its own lattice, and HSE06's are single points on the r²SCAN+rVV10 structures. Energies, gaps and charges are taken on four k-points that include Γ, after a search for lower electronic states, which also tries spin in the main method, and in the others if the gap is narrow. A gap is between the last filled and the first empty level there, a defect's included. The smooth cutoff is centred at 570 eV, or 510 eV in HSE06. The film is a bulk cell with no surfaces, whose plane is held at this strain from the same composition's stress-free polar phase (positive is tensile). It can stretch and shear out of that plane. The polar phase's long axis is a, its polar and spacer layers alternate along b, and its polar axis is c. Space groups are those of the pure oxides. Each phase was tested for a plateau by relaxing its atoms further, towards 0.001 eV/Å, and then its cell if they moved, and any fall of over 0.5 meV per formula unit was kept. The cations are in one fixed quasi-random arrangement. The 4f shell of Gd is held in the core. Coordinations are Hoppe's effective ones, with their weighted bond lengths. PET-MAD tried each compensating vacancy or guest anion on each site in turn, separately in each stress-free phase. The search for the tetragonal phase leans against forms in which Hf and Zr lose their eighth bond, and of two searches for a sevenfold phase, one that keeps it whole is preferred to one that half collapses. Each rival phase is clamped to the same plane, in the lowest of the orientations that fit it best. The polar phase has the film's named orientation, and is listed again in its own lowest one, which is the fair match for its rivals. Lattices are in the first one's axes. The orientations that are tried follow the pure phase's shape and symmetry, so with dopants or vacancies an untried one can lie lower. The other methods keep the main one's orientations, which needn't be their lowest, as the functionals differ in how far they favour a denser one. A phase that wasn't found may last in an orientation that fits less well. Two cells' levels are lined up by the mean electrostatic potential at their O atoms. There is no vibrational, surface or interface energy.", "known_errors": ["The checks against measurements give mean differences, for r²SCAN+rVV10 unless another method is named. Our marks were set beforehand. A value's is in brackets, and changes between compositions or stresses have to be within 50% of their size, with 80% going the right way.", "The polar phase's lattice constants, against measured ones of HfO2 with Ce, Y or Zr and of ZrO2: 0.6% off on 16 values (mark 1%). This met our marks.", "The HSE06 gap, against a film of Hf0.5Zr0.5O2: 6% too high on 1 value (mark 10%). This met our marks.", "The tetragonal phase's energy over the monoclinic's at 0 K, against the heats of that change in hot HfO2 and ZrO2: 28% too high on 2 values (mark 30%); the change is 98% off. This missed our marks.", "Whether the dopants with which one lab found a high remanent polarisation (Y, La, Sr, Ba, Nd, Sm and Er) favour polar over monoclinic HfO2, at 6.25%, more than those with a low one (Al, Ga, In, Mg, Co and Ni): 42 of 42 pairs go the right way. This met our marks. The order within either group wasn't tested.", "Which way HfO2's phases move with more Y, Sr, Ba, Mg or Ce, against experiment: 5 of 6 go the right way. This met our marks. The wrong one is Mg's.", "Other dopants weren't checked, nor the effects of vacancies or strain.", "VASP's r²SCAN+rVV10 differs by 6% on 23 energies (of 36 meV per formula unit on average).", "In undoped crystals, on 33 energies (of 47 meV per formula unit on average), the differences from the RPA are 6% for r²SCAN+rVV10, 33% for r²SCAN, 13% for PBEsol, 35% for LDA and 50% for HSE06.", "A doped cell's stress-free phases are searched twice, the second time harder. So a lower form may remain.", "Another quasi-random arrangement of the dopants changed 84 energies between phases by 24% on average, and 28 meV per formula unit at most."], "energy_over_the_polar_phase_meV_per_formula_unit": {"monoclinic (P2₁/c)": {"r²SCAN+rVV10": -5.4, "r²SCAN": -22.0, "PBEsol": -22.4, "LDA": -4.6, "HSE06": -31.0, "methods_agree_on_the_sign": "yes"}, "antipolar orthorhombic (Pbca)": {"r²SCAN+rVV10": -39.4, "r²SCAN": -34.1, "PBEsol": -35.2, "LDA": -37.6, "HSE06": -28.7, "methods_agree_on_the_sign": "yes"}, "tetragonal (P4₂/nmc)": {"r²SCAN+rVV10": -15.3, "r²SCAN": -7.1, "PBEsol": -15.7, "LDA": -37.6, "HSE06": -7.2, "methods_agree_on_the_sign": "yes"}, "best-oriented polar": {"r²SCAN+rVV10": -25.3, "r²SCAN": -24.3, "PBEsol": -24.0, "LDA": -23.8, "HSE06": -22.5, "methods_agree_on_the_sign": "yes"}}, "lowest_of_these": {"r²SCAN+rVV10": "antipolar", "r²SCAN": "antipolar", "PBEsol": "antipolar", "LDA": "antipolar or tetragonal (within 2 meV)", "HSE06": "monoclinic"}, "changes": {"from": "ZrO2 with Gd on 6.25% of the cation sites and compensating vacancies on 1.56% of the O sites, as a (001) film at 0% biaxial strain", "the monoclinic (P2₁/c) phase's energy over that of the polar phase in the film's named orientation, in meV per formula unit": {"r²SCAN+rVV10": 9.7, "r²SCAN": 7.6, "PBEsol": 10.7, "LDA": 15.2, "HSE06": 9.5, "methods_agree_on_the_sign": "yes"}, "the antipolar orthorhombic (Pbca) phase's energy over that of the polar phase in the film's named orientation, in meV per formula unit": {"r²SCAN+rVV10": -32.8, "r²SCAN": -32.1, "PBEsol": -31.2, "LDA": -31.0, "HSE06": -29.9, "methods_agree_on_the_sign": "yes"}, "the tetragonal (P4₂/nmc) phase's energy over that of the polar phase in the film's named orientation, in meV per formula unit": {"r²SCAN+rVV10": -21.9, "r²SCAN": -18.7, "PBEsol": -23.9, "LDA": -30.7, "HSE06": -21.8, "methods_agree_on_the_sign": "yes"}, "the best-oriented polar phase's energy over that of the polar phase in the film's named orientation, in meV per formula unit": {"r²SCAN+rVV10": -25.3, "r²SCAN": -24.3, "PBEsol": -24.0, "LDA": -23.8, "HSE06": -22.5, "methods_agree_on_the_sign": "yes"}, "the polar phase's gap, in eV": {"r²SCAN+rVV10": 0.09, "r²SCAN": 0.07, "PBEsol": 0.06, "LDA": 0.22, "HSE06": 0.1, "methods_agree_on_the_sign": "yes"}, "the polar phase's last filled and first empty levels, in eV": {"HSE06": [0.04, 0.13]}}, "phases": {"polar orthorhombic (Pca2₁)": {"search": "PET-MAD relaxed 17 starts, of which 17 kept this phase, and r²SCAN+rVV10 refined 1.", "r²SCAN+rVV10": {"a_b_c_A": [5.171, 4.986, 5.196], "angles_deg": [89.5, 89.6, 90.0], "volume_per_cation_site_A3": 33.49, "by_element": {"Gd": {"coordination": 7.0, "bond_A": 2.313, "bader_charge_e": 2.21}, "Zr": {"coordination": 6.7, "bond_A": 2.128, "bader_charge_e": 2.68}, "O": {"coordination": 3.4, "bond_A": 2.133, "bader_charge_e": -1.35}}, "mean_anion_shifts_from_fluorite_A": {"tetragonal_along_a": 0.312, "polar_along_c": 0.264, "antipolar_along_c": 0.254}, "mean_stress_in_the_plane_GPa": -9.2, "rms_shift_from_the_pure_phase_A": 0.14}, "r²SCAN": {"a_b_c_A": [5.186, 4.997, 5.207], "angles_deg": [89.5, 89.6, 90.0]}, "PBEsol": {"a_b_c_A": [5.157, 4.975, 5.184], "angles_deg": [89.5, 89.6, 90.0]}, "LDA": {"a_b_c_A": [5.111, 4.942, 5.14], "angles_deg": [88.9, 89.7, 90.0]}, "gap_eV": {"r²SCAN+rVV10": 4.04, "r²SCAN": 4.06, "PBEsol": 3.56, "LDA": 3.73, "HSE06": 5.14}, "lowest_sites_found": [{"what": "anion vacancy", "bonded_sites": ["Zr", "Zr", "Zr"], "nearest_dopant_A": 4.3}]}, "monoclinic (P2₁/c)": {"search": "PET-MAD relaxed 20 starts, of which 20 kept this phase, and r²SCAN+rVV10 refined 4.", "r²SCAN+rVV10": {"a_b_c_A": [5.171, 4.986, 5.413], "angles_deg": [97.8, 90.1, 90.0], "volume_per_cation_site_A3": 34.57, "by_element": {"Gd": {"coordination": 6.7, "bond_A": 2.275, "bader_charge_e": 2.19}, "Zr": {"coordination": 6.5, "bond_A": 2.119, "bader_charge_e": 2.67}, "O": {"coordination": 3.3, "bond_A": 2.125, "bader_charge_e": -1.34}}, "mean_stress_in_the_plane_GPa": -9.7}, "r²SCAN": {"a_b_c_A": [5.186, 4.997, 5.448], "angles_deg": [97.9, 90.1, 90.0]}, "PBEsol": {"a_b_c_A": [5.157, 4.975, 5.417], "angles_deg": [98.1, 90.1, 90.0]}, "LDA": {"a_b_c_A": [5.111, 4.942, 5.369], "angles_deg": [98.2, 90.1, 90.0]}, "gap_eV": {"r²SCAN+rVV10": 4.13, "r²SCAN": 4.17, "PBEsol": 3.68, "LDA": 3.63, "HSE06": 5.25}, "last_filled_and_first_empty_levels'_shifts_from_the_polar_phase_eV": {"HSE06": [-0.13, -0.02]}, "lowest_sites_found": [{"what": "anion vacancy", "bonded_sites": ["Zr", "Zr", "Zr"], "nearest_dopant_A": 3.5}]}, "antipolar orthorhombic (Pbca)": {"search": "PET-MAD relaxed 19 starts, of which 19 kept this phase, and r²SCAN+rVV10 refined 1.", "r²SCAN+rVV10": {"a_b_c_A": [5.171, 4.986, 5.287], "angles_deg": [90.2, 90.1, 90.0], "volume_per_cation_site_A3": 34.08, "by_element": {"Gd": {"coordination": 6.4, "bond_A": 2.293, "bader_charge_e": 2.19}, "Zr": {"coordination": 6.7, "bond_A": 2.147, "bader_charge_e": 2.68}, "O": {"coordination": 3.4, "bond_A": 2.15, "bader_charge_e": -1.35}}, "mean_stress_in_the_plane_GPa": -0.1}, "r²SCAN": {"a_b_c_A": [5.186, 4.997, 5.297], "angles_deg": [90.2, 90.1, 90.0]}, "PBEsol": {"a_b_c_A": [5.157, 4.975, 5.274], "angles_deg": [90.2, 90.1, 90.0]}, "LDA": {"a_b_c_A": [5.111, 4.942, 5.236], "angles_deg": [90.2, 90.1, 90.0]}, "gap_eV": {"r²SCAN+rVV10": 3.85, "r²SCAN": 3.93, "PBEsol": 3.45, "LDA": 3.41, "HSE06": 4.95}, "last_filled_and_first_empty_levels'_shifts_from_the_polar_phase_eV": {"HSE06": [-0.16, -0.34]}, "lowest_sites_found": [{"what": "anion vacancy", "bonded_sites": ["Gd", "Zr", "Zr"], "nearest_dopant_A": 2.0}]}, "tetragonal (P4₂/nmc)": {"search": "PET-MAD relaxed 19 starts, of which 19 kept this phase, and r²SCAN+rVV10 refined 3.", "r²SCAN+rVV10": {"a_b_c_A": [5.171, 4.986, 5.147], "angles_deg": [90.3, 90.0, 90.0], "volume_per_cation_site_A3": 33.18, "by_element": {"Gd": {"coordination": 7.8, "bond_A": 2.331, "bader_charge_e": 2.22}, "Zr": {"coordination": 6.9, "bond_A": 2.151, "bader_charge_e": 2.69}, "O": {"coordination": 3.5, "bond_A": 2.16, "bader_charge_e": -1.35}}, "mean_stress_in_the_plane_GPa": -6.4, "rms_shift_from_the_pure_phase_A": 0.14, "share_of_Hf_and_Zr_with_eight_bonds_of_those_that_vacancies_allow": 0.99}, "r²SCAN": {"a_b_c_A": [5.186, 4.997, 5.16], "angles_deg": [90.3, 89.9, 90.0]}, "PBEsol": {"a_b_c_A": [5.157, 4.975, 5.133], "angles_deg": [90.3, 90.0, 90.0]}, "LDA": {"a_b_c_A": [5.111, 4.942, 5.089], "angles_deg": [90.3, 90.0, 90.0]}, "gap_eV": {"r²SCAN+rVV10": 4.46, "r²SCAN": 4.48, "PBEsol": 3.91, "LDA": 3.89, "HSE06": 5.6}, "last_filled_and_first_empty_levels'_shifts_from_the_polar_phase_eV": {"HSE06": [-0.08, 0.39]}, "lowest_sites_found": [{"what": "anion vacancy", "bonded_sites": ["Zr", "Zr", "Zr", "Zr"], "nearest_dopant_A": 4.0}]}, "best-oriented polar": {"search": "PET-MAD relaxed 18 starts, of which 18 kept this phase, and r²SCAN+rVV10 refined 2.", "r²SCAN+rVV10": {"a_b_c_A": [5.171, 4.986, 5.307], "angles_deg": [90.2, 89.6, 90.0], "volume_per_cation_site_A3": 34.21, "by_element": {"Gd": {"coordination": 6.9, "bond_A": 2.32, "bader_charge_e": 2.21}, "Zr": {"coordination": 6.6, "bond_A": 2.139, "bader_charge_e": 2.68}, "O": {"coordination": 3.4, "bond_A": 2.144, "bader_charge_e": -1.35}}, "mean_stress_in_the_plane_GPa": -1.9}, "r²SCAN": {"a_b_c_A": [5.186, 4.997, 5.321], "angles_deg": [90.2, 89.6, 90.0]}, "PBEsol": {"a_b_c_A": [5.157, 4.975, 5.292], "angles_deg": [90.2, 89.6, 90.0]}, "LDA": {"a_b_c_A": [5.111, 4.942, 5.25], "angles_deg": [90.2, 89.6, 90.0]}, "gap_eV": {"r²SCAN+rVV10": 3.94, "r²SCAN": 3.99, "PBEsol": 3.5, "LDA": 3.49, "HSE06": 5.04}, "last_filled_and_first_empty_levels'_shifts_from_the_polar_phase_eV": {"HSE06": [-0.07, -0.17]}}, "non-polar orthorhombic (Pbcn)": {"not_found": "It wasn't found without stress, so it wasn't tried as a film."}}, "r²SCAN+rVV10_structure_of_the_polar_phase": {"cell_A": [[10.342, 0.0, 0.0], [0.0, 9.972, 0.0], [0.08, 0.09, 10.392]], "fractional_positions": {"Gd": "0.0059 0.0083 0.0126; 0.2371 0.5049 0.2500", "Zr": "0.0175 0.0063 0.5042; 0.0005 0.2377 0.2626; 0.9848 0.2403 0.7531; 0.0128 0.5087 0.9974; 0.0152 0.5120 0.5024; 0.9862 0.7418 0.2518; 0.9837 0.7390 0.7508; 0.2408 0.0075 0.2554; 0.2314 0.0082 0.7529; 0.2697 0.2379 0.9953; 0.2690 0.2397 0.5019; 0.2343 0.5076 0.7512; 0.2639 0.7392 0.9969; 0.2668 0.7425 0.5036; 0.5145 0.0035 0.9977; 0.5181 0.0107 0.4972; 0.4892 0.2389 0.2417; 0.4842 0.2401 0.7444; 0.5124 0.5042 0.9989; 0.5119 0.5101 0.4987; 0.4812 0.7455 0.2478; 0.4838 0.7410 0.7500; 0.7377 0.0134 0.2494; 0.7341 0.0081 0.7467; 0.7524 0.2407 0.9869; 0.7672 0.2429 0.4989; 0.7295 0.5258 0.2583; 0.7324 0.5089 0.7436; 0.7652 0.7380 0.9948; 0.7663 0.7466 0.5029", "O": "0.1453 0.1530 0.1366; 0.1244 0.1444 0.3838; 0.1322 0.1471 0.6281; 0.1204 0.1516 0.8748; 0.0456 0.4079 0.1747; 0.1714 0.4016 0.4390; 0.0637 0.4123 0.6854; 0.1817 0.4104 0.9340; 0.1216 0.6557 0.1207; 0.1150 0.6512 0.3821; 0.1335 0.6434 0.6265; 0.1179 0.6432 0.8728; 0.0659 0.9209 0.2110; 0.1910 0.9158 0.4420; 0.0652 0.9101 0.6824; 0.1860 0.9075 0.9286; 0.3860 0.1008 0.1245; 0.3748 0.1103 0.3727; 0.3834 0.1039 0.6232; 0.3691 0.1020 0.8734; 0.3517 0.3489 0.1502; 0.4264 0.3507 0.4102; 0.3180 0.3411 0.6732; 0.4323 0.3422 0.9133; 0.3901 0.6120 0.1207; 0.3719 0.6141 0.3815; 0.3827 0.6046 0.6282; 0.3669 0.6020 0.8753; 0.3141 0.8398 0.1780; 0.4344 0.8467 0.4268; 0.3167 0.8389 0.6836; 0.4350 0.8363 0.9290; 0.6325 0.1369 0.1182; 0.6235 0.1504 0.3721; 0.6338 0.1452 0.6224; 0.6129 0.1421 0.8710; 0.6193 0.3869 0.1602; 0.6781 0.4118 0.4247; 0.5674 0.4069 0.6686; 0.6764 0.4065 0.9129; 0.6294 0.6466 0.1285; 0.6190 0.6498 0.3739; 0.6305 0.6463 0.6236; 0.6152 0.6422 0.8760; 0.5710 0.9104 0.1812; 0.6862 0.9134 0.4255; 0.5671 0.9094 0.6749; 0.6821 0.9076 0.9250; 0.8706 0.1541 0.1385; 0.8731 0.1046 0.3799; 0.8834 0.1068 0.6263; 0.8575 0.1097 0.8726; 0.9212 0.3522 0.4120; 0.8189 0.3431 0.6712; 0.9246 0.3409 0.9328; 0.8732 0.5998 0.1271; 0.8673 0.6121 0.3772; 0.8812 0.6068 0.6248; 0.8642 0.5979 0.8730; 0.8283 0.8555 0.1638; 0.9343 0.8408 0.4336; 0.8160 0.8407 0.6771; 0.9285 0.8287 0.9210"}}, "run_times": ["one phase's search with PET-MAD, and its r²SCAN+rVV10 relaxations in our DFT code, 5 runs (95 atoms): 604 to 1,074 s each on 4 vCPUs (AMD EPYC).", "one phase's search with PET-MAD, and its r²SCAN+rVV10 relaxations in our DFT code, 5 runs (95 atoms): 894 to 1,762 s each on 8 vCPUs (AMD EPYC).", "tighter r²SCAN+rVV10 relaxations of the phases in our DFT code, 6 runs (95 atoms): 49 to 187 s each on 8 vCPUs (AMD EPYC, Intel Xeon).", "one phase's r²SCAN+rVV10 relaxations in our DFT code as a clamped film, with starts and steps from PET-MAD, 5 runs (95 atoms): 151 to 529 s each on 8 vCPUs (AMD EPYC, Intel Xeon).", "r²SCAN+rVV10 single points in our DFT code, with a search for lower electronic states and Bader charges (95 atoms): 1,634 s on 8 vCPUs (AMD EPYC).", "the phases, bands and saddle relaxed again in r²SCAN, in our DFT code, with steps from PET-MAD (95 atoms): 2,546 s on 8 vCPUs (Intel Xeon).", "tighter r²SCAN relaxations of the phases in our DFT code (95 atoms): 257 s on 8 vCPUs (Intel Xeon).", "r²SCAN single points in our DFT code, with a search for lower electronic states (95 atoms): 529 s on 8 vCPUs (AMD EPYC).", "the phases, bands and saddle relaxed again in PBEsol, in our DFT code, with steps from PET-MAD (95 atoms): 2,898 s on 8 vCPUs (Intel Xeon).", "tighter PBEsol relaxations of the phases in our DFT code (95 atoms): 551 s on 8 vCPUs (Intel Xeon).", "PBEsol single points in our DFT code, with a search for lower electronic states (95 atoms): 507 s on 8 vCPUs (AMD EPYC).", "the phases, bands and saddle relaxed again in LDA, in our DFT code, with steps from PET-MAD (95 atoms): 1,544 s on 8 vCPUs (AMD EPYC).", "tighter LDA relaxations of the phases in our DFT code (95 atoms): 213 s on 8 vCPUs (Intel Xeon).", "LDA single points in our DFT code, with a search for lower electronic states (95 atoms): 397 s on 8 vCPUs (AMD EPYC).", "HSE06 single points in our DFT code, with a search for lower electronic states (95 atoms): 2,941 s on 16 vCPUs (Intel Xeon 6975P-C)."]}